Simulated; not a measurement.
{"material": "amorphous As₄₀Ge₃₀Se₃₀", "nominal_atomic_percent": {"As": 40.0, "Ge": 30.0, "Se": 30.0}, "how_its_cells_were_made": "A learned potential (a NEP) cooled 6 melts of about 100 atoms (starting temperature 1200 K) at 0.7 K/ps, under 0.3 GPa, and another, PET-MAD, annealed them. VASP, in r²SCAN+rVV10 without spin, then relaxed each glass's atoms and volume at 0 K. The melts were cooled under a load, which was chosen to bring six trial glasses near their measured densities. So fast a quench leaves more disorder than a real glass has, and the composition may really crystallise or unmix.", "cell": "Number 1 of 6. One cell's values scatter about the glass's.", "atoms_in_the_cell": {"As": 40, "Ge": 30, "Se": 30}, "structure": {"method": "A learned potential's quench, last relaxed in r²SCAN+rVV10 by our DFT code.", "cubic_cell_side_angstrom": 13.823, "positions_angstrom": {"As": [[11.67, 11.44, 13.48], [2.63, 12.76, 5.71], [0.01, 3.29, 8.62], [11.38, 5.26, 13.57], [7.87, 4.65, 8.0], [8.28, 11.25, 7.27], [10.21, 7.39, 13.32], [8.66, 1.92, 10.72], [2.03, 6.03, 1.43], [11.63, 9.78, 2.49], [2.44, 4.47, 13.31], [5.64, 2.6, 9.87], [7.88, 5.95, 5.88], [9.32, 9.71, 11.11], [2.93, 1.27, 4.95], [9.31, 9.06, 7.72], [13.46, 6.47, 1.94], [7.72, 6.73, 13.39], [7.87, 0.12, 9.13], [1.94, 12.98, 8.13], [1.8, 6.41, 9.88], [8.05, 2.58, 6.67], [0.63, 4.46, 10.8], [9.9, 8.0, 1.91], [2.35, 4.4, 3.27], [13.8, 8.61, 3.18], [5.23, 1.71, 13.66], [4.87, 4.2, 13.76], [11.09, 10.46, 4.78], [13.43, 12.84, 7.3], [11.62, 13.15, 11.73], [0.04, 5.0, 3.96], [5.5, 5.41, 5.8], [4.81, 11.61, 5.65], [3.83, 3.0, 8.26], [3.29, 0.82, 1.05], [9.89, 12.88, 8.2], [4.77, 1.45, 6.59], [7.73, 12.8, 13.19], [10.61, 8.22, 5.7]], "Ge": [[4.41, 1.13, 11.4], [6.07, 3.09, 5.31], [9.29, 10.9, 13.25], [3.49, 5.54, 7.61], [3.41, 8.16, 1.49], [1.94, 8.08, 11.67], [12.6, 3.12, 2.98], [9.46, 3.68, 13.0], [4.55, 0.76, 3.15], [2.09, 10.02, 2.71], [1.85, 1.6, 8.96], [7.02, 12.43, 10.87], [8.68, 11.07, 4.87], [10.01, 3.03, 5.27], [12.59, 0.98, 4.17], [0.5, 11.29, 5.29], [0.63, 7.57, 5.41], [3.33, 12.06, 13.75], [5.48, 4.56, 11.37], [9.56, 0.41, 12.46], [4.03, 9.21, 5.52], [10.28, 4.52, 8.6], [10.66, 11.57, 10.1], [3.91, 6.73, 4.31], [11.17, 12.46, 1.92], [0.01, 10.6, 11.26], [12.5, 5.87, 11.47], [5.5, 12.32, 3.39], [1.82, 2.88, 1.27], [7.32, 8.21, 6.6]], "Se": [[13.47, 8.02, 12.48], [10.38, 4.02, 3.11], [1.87, 9.51, 6.66], [13.44, 13.12, 2.75], [2.06, 1.38, 11.35], [5.0, 10.98, 1.5], [7.08, 10.1, 10.41], [2.21, 9.94, 10.29], [10.04, 1.68, 0.57], [10.42, 0.68, 5.01], [0.02, 1.15, 6.14], [8.0, 4.76, 0.85], [13.35, 2.53, 0.78], [3.95, 7.99, 12.98], [6.27, 2.43, 3.06], [7.83, 12.89, 3.57], [4.26, 6.21, 10.08], [12.53, 10.38, 9.21], [1.28, 10.92, 0.61], [12.6, 7.77, 6.95], [5.21, 8.59, 7.62], [8.34, 9.72, 1.3], [7.56, 5.76, 11.12], [5.32, 7.04, 2.39], [11.41, 4.51, 6.5], [10.8, 2.48, 9.76], [10.9, 6.54, 9.77], [1.17, 4.44, 6.91], [7.25, 9.19, 4.4], [4.66, 12.72, 10.67]]}}, "density": {"method": "The volume that VASP's r²SCAN+rVV10 gave after the learned potential's quench.", "known_error": "It was about 4% under the measured density in 32 chalcogenide glasses and films.", "g_per_cm3": 4.74}, "thermal_conductivity": {"method": "Calculated by the harmonic theory of Allen and Feldman, in r²SCAN+rVV10 without spin, by our plane-wave PAW DFT code. That relaxed the cell's atoms again at its volume, to 0.003 eV/Å, and found its force constants by perturbation theory, at 300 eV and Γ. They were interpolated to 4×4×4 wavevectors, with the long-ranged forces of the Born charges. A mode's diffusivity sums its couplings to the others by the heat flux, and we gave that sum's delta function a Gaussian's standard deviation of 0.44 meV, which is four spacings of the lower half of the modes. The modes have Bose–Einstein statistics, and the structure is frozen at every temperature. Anharmonicity, the long free paths of sound waves, any electrons' heat and a film's interfaces are left out.", "known_error": "It usually reads low, and it failed its check on changes. For about 35 chalcogenide glasses and films at room temperature, it gave a median of about 0.75 of the measured value, and 0.6 to 1.15 for eight in ten. Most bulk selenides read about 0.7, as did Ge₂Sb₂Te₅, the best-measured film, while one laboratory's films and two Te-rich glasses mostly read high. It followed the changes among bulk Ge–Ga–Se glasses, but among like tellurides it did worse than assuming none. Other temperatures are unchecked, and many such glasses soften or crystallise below 600 K.", "at_300_k_w_per_m_k": 0.192, "along_x_y_and_z_at_300_k_w_per_m_k": [0.181, 0.201, 0.195], "by_temperature_w_per_m_k": {"100 K": 0.17, "150 K": 0.183, "200 K": 0.188, "250 K": 0.191, "300 K": 0.192, "400 K": 0.194, "500 K": 0.194, "600 K": 0.195}}, "dielectric_response": {"method": "Perturbation theory in r²SCAN+rVV10 by our DFT code, on one shifted k-point, with the ions' part from the harmonic modes at Γ. One soft mode can dominate that part in a cell.", "known_error": "These weren't checked against measurements, and defect levels in a quenched cell's gap can inflate them. In 99 chalcogenide cells the electronic constant was a median 6% above that of a method in VASP, and the static one 9%. In this cell, the program warned that the k-points may be too few for this response.", "electronic_dielectric_constant": 12.3, "static_dielectric_constant": 17.4, "mean_born_charges_e": {"As": -0.12, "Ge": 1.96, "Se": -1.79}}, "run_times": ["r²SCAN+rVV10 relaxation, perturbation theory with a field and Allen–Feldman sums in our DFT code (100 atoms): 903 s on 16 vCPUs (AMD EPYC)."]}